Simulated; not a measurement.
{"material": "amorphous SiO₂/largely crystalline HfO₂ with an oxide layer of 50% Cs and 50% Sc", "family": "dipole layers between amorphous silica and largely crystalline hafnia", "design": {"dopant": "Cs", "codopant": "Sc", "share": 50}, "added_cations_1e14_per_cm2": {"Cs": 3.63, "Sc": 3.63}, "method": "Learned potentials made this structure. NEP89 quenched the two films, and PET-MAD relaxed them, and then, with every mass set to 25 u, melted the middle of the stack at 5000 K, held it at 3200 K for 4.5 ps, cooled it to 1400 K in 9 ps and then to 100 K, and relaxed it. r²SCAN at 500 eV (PAW, Γ point, dipole correction) then relaxed it for up to 12 steps, towards 0.12 eV/Å. Atoms tagged 0 stayed where the potentials put them, and those tagged 2 moved as one body. The undoped stacks' and crystalline oxides' values were calculated beforehand in the DFT code, with the same PAW files. A threshold shift is the vacuum step of a blank, which is the same stack with a layer of HfO₂, less this stack's.", "check_against_measurements": "This method missed its check: for six elements, differences between mean shifts were 0.32 V off, where 0.25 was allowed and predicting no change gives 0.44. That supports a large change's direction, and not its size. The other quantities are unchecked. No measured shift was compared for Cs. Measured with Sc alone, in other stacks: −0.05 V for a whole film of its oxide, with fixed charge taken out (Adachi et al., ECS Transactions 11(4), 157, 2007).", "limits": "There is no silicon channel, gate metal or fixed charge, and the layer was put at the interface by hand. The potentials have no explicit long-range electrostatics. PET-MAD's energies favour large dipoles more than r²SCAN's do, so it probably exaggerates differences between layers. The slab's free faces can set its gap. The melt's height is fixed by an assumed volume for each oxide, which the added thickness mostly repeats.", "note": "This is one small glass. Its step scatters from glass to glass by 0.6 to 1.2 V, depending on the layer, so only the mean of many is a prediction. A state's shares are as the DFT code divides it among the atoms, and another division would give other shares.", "zero_of_the_shifts": "The blank only adds HfO₂ to HfO₂, which should shift nothing, yet its vacuum step lies 0.26 ± 0.05 V from that of the stack with no layer, for an unknown cause. So the zero of these shifts is unsure by about that much, and those from the blank were mostly more negative than the measured ones.", "threshold_shift_of_all_cells_V": {"mean": -1.004, "standard_error": 0.094, "cells": 127, "mean_from_the_stack_with_no_layer": -0.738}, "r2SCAN": {"vacuum_step_hafnia_less_silica_eV": -1.598, "slab_gap_eV": 2.777, "highest_filled_state_shares": {"O": 0.94, "Si": 0.05, "Hf": 0.0, "Cs": 0.01, "Sc": 0.0}, "lowest_empty_state_shares": {"O": 0.41, "Si": 0.0, "Hf": 0.59, "Cs": 0.0, "Sc": 0.01}, "threshold_shift_V": 0.105, "largest_force_left_eV_per_angstrom": 0.11, "dopants": {"Cs": {"effective_coordination_number": 5.15, "oxygen_bond_angstrom": 3.117, "share_of_its_oxygens_on_Si": 0.75, "share_of_its_oxygens_on_Hf": 0.25}, "Sc": {"effective_coordination_number": 5.18, "oxygen_bond_angstrom": 2.094, "share_of_its_oxygens_on_Si": 0.2, "share_of_its_oxygens_on_Hf": 0.9}}, "Si_O_Si_bridges": 45, "oxygens_on_one_Si": 6, "O_O_bonds": 0}, "HSE06_on_that_structure": {"vacuum_step_hafnia_less_silica_eV": -1.75, "slab_gap_eV": 3.821}, "structure_from_the_learned_potentials": {"cell_angstrom": [10.5, 10.5, 30.0], "elements": "O Si Si O O Si Si O O Si O O Si O O O O O Si O O O O O O O O O Si O O Si O O O Si Si O O O Si O O O Si O O Si O O Si Si Si O Si O O O O Si O O Si Si Si O Si Si O O O O Hf Hf O Hf Hf O O O Hf Hf O O O O O O O O O O Hf O O O Hf Hf Hf O O O O O O Hf O Hf O O O O O O O O O Hf Hf Hf O O O Hf O O O Hf O O Hf Hf Hf O O Hf O O Hf O O Hf O Hf O O Cs Sc Sc O Cs Sc Cs Cs Sc O O O O O", "tags": "1000101111101001001100001010101011101111000010000101110001101010001001101211121122121222121222211212211122211212112222212111111212112122221111221111111111111111", "positions_angstrom": [[10.299, 0.216, 9.951], [2.773, 7.508, 6.24], [5.548, 6.995, 7.044], [3.584, 1.217, 7.985], [2.42, 1.568, 10.272], [3.217, 6.475, 8.75], [10.294, 5.167, 10.754], [2.714, 2.997, 12.399], [4.089, 10.075, 10.245], [4.31, 9.912, 11.917], [8.426, 2.551, 9.243], [2.497, 7.604, 7.839], [2.182, 1.511, 11.876], [8.548, 8.969, 6.082], [0.393, 4.509, 6.818], [9.823, 9.375, 12.087], [6.854, 7.806, 7.556], [10.115, 5.268, 9.181], [3.789, 1.015, 9.554], [4.029, 8.295, 12.206], [9.142, 8.653, 8.652], [6.147, 5.694, 6.282], [2.276, 0.732, 5.852], [8.913, 0.657, 7.619], [1.316, 4.656, 11.014], [10.33, 0.14, 5.474], [0.625, 1.239, 12.225], [8.212, 4.478, 7.526], [9.861, 0.483, 11.477], [4.796, 1.503, 5.702], [9.227, 4.097, 11.335], [2.027, 4.667, 6.772], [2.972, 6.855, 10.283], [4.784, 5.954, 14.694], [5.011, 1.986, 9.954], [0.05, 9.358, 9.072], [5.396, 3.524, 9.757], [3.07, 0.339, 12.536], [7.7, 5.456, 15.144], [1.525, 7.734, 12.463], [6.69, 4.342, 6.983], [7.545, 0.778, 5.358], [4.416, 7.71, 6.087], [2.776, 3.269, 6.362], [6.168, 5.838, 15.471], [5.593, 3.934, 8.125], [2.401, 5.958, 5.804], [9.656, 5.201, 7.634], [9.346, 6.672, 7.023], [8.677, 1.618, 11.74], [8.824, 0.057, 6.087], [2.855, 4.381, 11.527], [0.212, 8.063, 11.578], [0.769, 8.347, 10.086], [1.202, 10.078, 6.18], [2.55, 5.073, 8.26], [4.798, 6.534, 8.404], [9.936, 6.607, 11.499], [4.111, 4.316, 10.457], [6.364, 1.635, 6.115], [6.714, 3.634, 10.78], [6.475, 1.238, 7.698], [8.227, 2.916, 10.789], [3.366, 1.736, 6.469], [7.773, 1.135, 8.681], [0.888, 9.844, 7.77], [2.954, 7.165, 11.877], [8.456, 7.984, 7.348], [6.737, 3.186, 5.87], [3.151, 5.663, 12.496], [7.486, 0.163, 9.865], [1.851, 8.677, 5.586], [6.202, 7.881, 18.076], [4.612, 2.226, 24.216], [5.695, 10.296, 12.486], [4.464, 5.966, 19.977], [0.885, 7.826, 20.486], [2.861, 1.077, 24.64], [4.364, 6.73, 18.101], [0.963, 8.01, 18.573], [2.859, 10.143, 23.113], [6.364, 10.141, 23.111], [3.113, 4.674, 21.014], [4.612, 3.478, 22.634], [10.284, 9.873, 20.869], [6.364, 8.769, 24.581], [9.862, 8.768, 24.592], [8.123, 8.73, 22.629], [3.151, 7.449, 20.551], [2.86, 6.33, 24.641], [6.302, 5.107, 21.007], [4.612, 0.754, 22.825], [9.859, 4.888, 23.117], [8.111, 6.006, 22.821], [6.363, 1.076, 24.639], [3.377, 9.129, 16.221], [8.084, 5.812, 20.274], [4.611, 7.476, 24.213], [3.443, 0.152, 17.417], [1.104, 8.73, 22.629], [8.114, 3.48, 22.632], [7.544, 6.388, 18.404], [3.923, 1.736, 16.308], [8.162, 4.016, 19.107], [1.111, 0.757, 22.824], [2.858, 4.889, 23.119], [4.61, 6.003, 22.826], [1.208, 0.726, 20.148], [6.344, 2.245, 20.61], [6.363, 3.518, 24.587], [4.459, 1.53, 18.914], [8.114, 0.757, 22.821], [2.758, 10.057, 20.965], [9.623, 4.629, 21.05], [1.11, 3.479, 22.637], [2.857, 8.769, 24.581], [6.361, 6.328, 24.64], [8.114, 2.224, 24.214], [6.361, 4.89, 23.116], [8.36, 2.675, 20.564], [4.613, 8.728, 22.629], [4.649, 4.12, 19.044], [9.883, 5.542, 17.059], [1.176, 3.936, 20.34], [5.949, 4.609, 16.619], [9.263, 7.467, 20.464], [10.416, 2.274, 20.302], [8.113, 7.476, 24.212], [0.984, 5.942, 20.015], [9.857, 3.516, 24.591], [1.073, 5.978, 17.877], [4.478, 9.017, 20.545], [1.108, 7.477, 24.213], [7.525, 9.306, 18.507], [9.858, 6.324, 24.641], [9.862, 10.138, 23.114], [9.861, 1.073, 24.642], [1.109, 6.005, 22.825], [4.417, 2.846, 20.558], [6.274, 9.982, 20.985], [4.857, 9.548, 18.577], [5.065, 2.938, 17.396], [2.861, 3.519, 24.592], [1.111, 2.223, 24.219], [1.671, 0.393, 18.278], [2.056, 6.318, 16.225], [0.265, 4.895, 14.317], [8.298, 9.35, 20.395], [6.463, 0.686, 19.051], [6.174, 7.372, 16.173], [5.706, 2.271, 13.7], [8.077, 4.858, 17.197], [9.976, 9.226, 16.437], [6.941, 8.197, 10.847], [3.773, 7.175, 16.089], [8.337, 0.851, 19.799], [1.558, 4.088, 18.43], [6.69, 1.924, 17.47], [5.856, 7.484, 20.15], [2.483, 2.229, 20.604]]}, "structure_after_r2SCAN": {"cell_angstrom": [10.5, 10.5, 30.0], "elements": "O Si Si O O Si Si O O Si O O Si O O O O O Si O O O O O O O O O Si O O Si O O O Si Si O O O Si O O O Si O O Si O O Si Si Si O Si O O O O Si O O Si Si Si O Si Si O O O O Hf Hf O Hf Hf O O O Hf Hf O O O O O O O O O O Hf O O O Hf Hf Hf O O O O O O Hf O Hf O O O O O O O O O Hf Hf Hf O O O Hf O O O Hf O O Hf Hf Hf O O Hf O O Hf O O Hf O Hf O O Cs Sc Sc O Cs Sc Cs Cs Sc O O O O O", "tags": "1000101111101001001100001010101011101111000010000101110001101010001001101211121122121222121222211212211122211212112222212111111212112122221111221111111111111111", "positions_angstrom": [[10.32, 0.22, 9.945], [2.773, 7.508, 6.24], [5.548, 6.995, 7.044], [3.584, 1.217, 7.985], [2.432, 1.606, 10.275], [3.217, 6.475, 8.75], [10.3, 5.175, 10.762], [2.723, 3.032, 12.41], [4.082, 10.1, 10.252], [4.322, 9.958, 11.919], [8.422, 2.546, 9.242], [2.497, 7.604, 7.839], [2.191, 1.545, 11.876], [8.548, 8.969, 6.082], [0.393, 4.509, 6.818], [9.851, 9.383, 12.07], [6.854, 7.806, 7.556], [10.115, 5.268, 9.181], [3.792, 1.038, 9.555], [4.035, 8.338, 12.207], [9.142, 8.653, 8.652], [6.147, 5.694, 6.282], [2.276, 0.732, 5.852], [8.913, 0.657, 7.619], [1.34, 4.727, 11.055], [10.33, 0.14, 5.474], [0.638, 1.251, 12.222], [8.212, 4.478, 7.526], [9.878, 0.492, 11.469], [4.796, 1.503, 5.702], [9.248, 4.087, 11.322], [2.027, 4.667, 6.772], [2.987, 6.856, 10.285], [5.955, 5.441, 15.228], [5.02, 1.999, 9.952], [0.05, 9.358, 9.072], [5.406, 3.535, 9.762], [3.08, 0.378, 12.549], [8.866, 4.981, 15.732], [1.541, 7.721, 12.449], [6.69, 4.342, 6.983], [7.545, 0.778, 5.358], [4.416, 7.71, 6.087], [2.776, 3.269, 6.362], [7.326, 5.333, 16.04], [5.593, 3.934, 8.125], [2.401, 5.958, 5.804], [9.656, 5.201, 7.634], [9.346, 6.672, 7.023], [8.685, 1.612, 11.729], [8.824, 0.057, 6.087], [2.88, 4.416, 11.534], [0.22, 8.062, 11.568], [0.784, 8.344, 10.076], [1.202, 10.078, 6.18], [2.55, 5.073, 8.26], [4.798, 6.534, 8.404], [9.927, 6.621, 11.485], [4.118, 4.332, 10.452], [6.364, 1.635, 6.115], [6.725, 3.645, 10.775], [6.475, 1.238, 7.698], [8.234, 2.916, 10.79], [3.366, 1.736, 6.469], [7.773, 1.135, 8.681], [0.888, 9.844, 7.77], [2.986, 7.191, 11.868], [8.456, 7.984, 7.348], [6.737, 3.186, 5.87], [3.248, 5.697, 12.51], [7.488, 0.149, 9.852], [1.851, 8.677, 5.586], [7.411, 7.375, 18.664], [5.87, 1.726, 24.821], [5.702, 10.343, 12.495], [5.679, 5.473, 20.556], [2.14, 7.334, 21.053], [4.118, 0.577, 25.245], [5.558, 6.24, 18.693], [2.178, 7.506, 19.141], [4.116, 9.643, 23.718], [7.622, 9.642, 23.716], [4.362, 4.19, 21.612], [5.869, 2.978, 23.239], [11.536, 9.374, 21.474], [7.621, 8.269, 25.186], [11.119, 8.268, 25.197], [9.38, 8.23, 23.234], [4.377, 6.968, 21.143], [4.117, 5.83, 25.246], [7.554, 4.611, 21.612], [5.869, 0.254, 23.43], [11.117, 4.388, 23.722], [9.369, 5.506, 23.426], [7.62, 0.577, 25.244], [4.588, 8.645, 16.843], [9.323, 5.311, 20.854], [5.869, 6.976, 24.818], [4.674, -0.344, 18.043], [2.361, 8.23, 23.234], [9.371, 2.98, 23.237], [8.728, 5.869, 18.987], [5.134, 1.234, 16.919], [9.406, 3.517, 19.699], [2.368, 0.257, 23.429], [4.116, 4.389, 23.724], [5.868, 5.504, 23.431], [2.476, 0.251, 20.806], [7.604, 1.746, 21.215], [7.62, 3.018, 25.192], [5.715, 1.033, 19.525], [9.371, 0.257, 23.426], [4.028, 9.571, 21.581], [10.864, 4.135, 21.648], [2.368, 2.979, 23.242], [4.115, 8.269, 25.186], [7.619, 5.828, 25.244], [9.371, 1.724, 24.819], [7.619, 4.39, 23.721], [9.612, 2.185, 21.164], [5.87, 8.229, 23.234], [5.91, 3.625, 19.641], [11.065, 5.012, 17.657], [2.419, 3.456, 20.936], [7.107, 4.114, 17.186], [10.484, 6.974, 21.03], [11.666, 1.781, 20.921], [9.37, 6.976, 24.817], [2.21, 5.45, 20.606], [11.115, 3.016, 25.196], [2.263, 5.47, 18.446], [5.73, 8.522, 21.157], [2.366, 6.977, 24.818], [8.742, 8.794, 19.114], [11.116, 5.824, 25.246], [11.119, 9.638, 23.719], [11.119, 0.573, 25.247], [2.366, 5.505, 23.43], [5.677, 2.362, 21.162], [7.531, 9.482, 21.587], [6.088, 9.053, 19.186], [6.296, 2.432, 17.993], [4.119, 3.019, 25.197], [2.368, 1.723, 24.824], [2.916, -0.089, 18.932], [3.247, 5.818, 16.798], [1.08, 5.048, 14.716], [9.545, 8.856, 21.002], [7.719, 0.196, 19.649], [7.307, 6.859, 16.756], [5.819, 2.225, 13.94], [9.258, 4.331, 17.785], [11.195, 9.18, 17.275], [6.936, 8.183, 10.893], [4.961, 6.687, 16.669], [9.594, 0.357, 20.382], [2.785, 3.59, 19.027], [7.944, 1.464, 18.083], [7.072, 6.98, 20.728], [3.743, 1.751, 21.22]]}, "run_times": ["melt and quench of 2 cells with the learned potential PET-MAD, 64 runs (160 atoms): 2,066 to 4,854 s each on 4 vCPUs (AMD EPYC, Intel Xeon).", "r²SCAN relaxation, 127 runs (160 atoms): 124 to 1,353 s each on 16 vCPUs (AMD EPYC, Intel Xeon).", "HSE06 single point, 4 runs (160 atoms): 469 to 1,361 s each on 16 vCPUs (AMD EPYC, Intel Xeon)."]}